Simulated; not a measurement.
{"formula": "Ba2ZnO3", "space_group": "C2/c", "property": "relaxed structure and formation energy", "method": {"name": "r²SCAN", "program": "dft", "known_error": "On oxides and halides in our tests, it missed measured formation enthalpies by 0.07 eV per atom and volumes by 1% on average. Its competing phases and elements may have used any of our builds. Put on one zero, their energies agreed within 0.13 meV per atom in nine of ten, but about one magnetic run in fifty ended in another state."}, "notes": ["A learned potential took the relaxation's first steps, and DFT finished it. No distortion of lower symmetry was looked for, except any that an order of spins or orbitals brings, so the crystal may be unstable against one.", "The hull is built from a list of measured and predicted phases of these elements, in the same method. Most of those were relaxed by a learned potential and then loosely by DFT, which in a few left the potential's cell as it was.", "A label such as O1 counts that element's sites, in the structure's order.", "A crystal with this formula and space group has been made, but this one began from another, predicted structure, and needn't have the same arrangement of atoms.", "The formation energy is relative to bcc Ba, hcp Zn and O₂ molecules.", "The gap in r²SCAN is typically 20 to 30% too narrow, by our tests."], "values": {"formation_energy_eV_per_atom": -2.408, "energy_above_hull_meV_per_atom": 48, "cohesive_energy_eV_per_atom": 4.75, "band_gap_eV": 3.52, "gap_is_direct": false, "least_direct_gap_eV": 3.56, "density_g_per_cm3": 5.84, "volume_Å3_per_atom": 18.38, "magnetic_order": "none", "dimensions_of_bonding": 3, "is_polar": false, "nearest_neighbours_Å": {"Zn–O": 1.88, "Ba–O": 2.63}, "neighbours": {"Ba": "6 O at 2.63 to 2.88 Å [distorted BaO₆ trigonal prism]", "Zn": "3 O (2 at 1.88 and 1 at 1.93 Å) [ZnO₃ trigonal plane]", "O1": "1 Zn at 1.93 Å and 4 Ba (2 at 2.63 and 2 at 2.85 Å)", "O2": "1 Zn at 1.88 Å and 4 Ba (1 at 2.63, 2 at 2.72 and 1 at 2.88 Å)"}, "shortest_distances_of_other_pairs_Å": {"Ba–Zn": 3.23, "Zn–Zn": 3.66, "Ba–Ba": 3.72}, "lowest_mixture_of_other_formulas": [{"formula": "BaZnO2", "space_group": "P3_121", "share_of_atoms": 0.667, "formation_energy_eV_per_atom": -2.263, "structure_is_from": "the Materials Project"}, {"formula": "BaO", "space_group": "Fm-3m", "share_of_atoms": 0.333, "formation_energy_eV_per_atom": -2.759, "structure_is_from": "the Materials Project"}], "energy_above_that_mixture_meV_per_atom": 20}, "structure": {"cell": {"a": 10.648, "b": 6.598, "c": 6.818, "beta": 112.9}, "sites": [["Ba", "8f", 0.1628, 0.1643, 0.1909], ["Zn", "4e", 0, 0.6003, 0.25], ["O", "4e", 0, 0.8922, 0.25], ["O", "8f", 0.1588, 0.4783, 0.447]], "relaxed_in": "r²SCAN", "before_relaxation": {"source": "a calculated one from the Alexandria database", "space_group": "C2/c", "cell": {"a": 10.977, "b": 6.676, "c": 6.946, "beta": 113.84}, "sites": [["Ba", "8f", 0.1631, 0.1617, 0.1917], ["Zn", "4e", 0, 0.6017, 0.25], ["O", "4e", 0, 0.8959, 0.25], ["O", "8f", 0.1618, 0.4821, 0.4411]]}}, "notes_on_the_results": {"notes": ["Through its 6 O, Ba shares edges with 7 Ba and 1 Zn, and corners with 4 Ba (Ba–O–Ba 94 to 174°) and 4 Zn. Through its 3 O, Zn shares edges with 2 Ba, and corners with 8 Ba.", "The crystal lies 48 meV per atom above another structure of this formula, a measured one (COD 2002534) in space group C2/c too but with its atoms arranged differently. That structure has a formation energy of −2.456 eV per atom and 17.4 Å³ per atom, and is listed with 24 atoms in its primitive cell. On its own mesh of k-points, that structure's gap is 3.5 eV in r²SCAN.", "No moments survive from a start with parallel spins.", "The band gap is indirect, from a point near k = (1.02, 0, −0.31) to Γ. The least direct gap lies at Γ. Here k is in the reciprocal axes of the conventional cell."]}, "run_times": {"relaxation_and_ground_state": ["The learned potential PET-MAD, first guess at the structure, which DFT may not use (12 atoms): 12 s on 4 vCPUs (Intel Xeon).", "r²SCAN single point, 2 runs (12 atoms): 8 s (48 k-points, spin-polarised) and 17 s (180 k-points) on 4 vCPUs (AMD EPYC).", "r²SCAN relaxation (12 atoms, 48 k-points, 5 steps): 9 s on 4 vCPUs (AMD EPYC).", "r²SCAN single point with band energies (12 atoms, 48 k-points, bands at 74 k-points): 8 s on 16 vCPUs (AMD EPYC).", "r²SCAN single point with band energies, 2 runs (12 atoms, 48 k-points): 6 s (bands at 15 k-points) and 11 s (bands at 24 k-points) on 4 vCPUs (AMD EPYC).", "Together these used 6.3 vCPU-minutes."]}}